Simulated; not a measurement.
{"formula": "Sr2ZnSbP", "space_group": "P2_1/m", "property": "Seebeck coefficient against doping and temperature", "of": {"carriers": "holes"}, "method": {"name": "Boltzmann equation at a constant relaxation time, on r²SCAN's bands with spin–orbit coupling and without rVV10", "program": "The DFT code and BoltzTraP2 26.3.1", "known_error": "In our tests on 18 doped crystals with gaps under 1 eV in r²SCAN, it missed 76 measured coefficients by 24 μV/K in the median, and nine in ten by under 100. Our checks add no k-points between the lines that a note describes, so a value can occasionally be off by several times what they show, above all where many bands cross near an edge, as in a supercell."}, "notes": ["Each mass is that of one parabolic band with as many holes and the same conductivity or Seebeck coefficient. Those are of the holes alone, and count the undoped crystal's own among them.", "The values without an axis are for grains of all orientations side by side. In so low a symmetry the axes are the conductivity's principal ones, which are found anew at each doping and temperature.", "While one sign of carrier conducts, the coefficient depends on how the relaxation time changes with energy, and not on its length. The second set of values has scattering in proportion to the density of states, which in doped crystals missed measurements by more, nearly always falling short, and sometimes had the wrong sign.", "The highest power factor is sought among the dopings of 10¹⁷ to 10²¹ per cm³ that give the coefficient the carriers' own sign, and leave the Fermi level within 0.5 eV of the gap.", "Doping only moves the Fermi level in the static crystal's bands, which is crude at 10²¹ per cm³. Phonon drag and polarons are left out, and whether the crystal can be so doped or so heated isn't calculated.", "The remaining notes are on the crystal's structure and ground state.", "Without spin–orbit coupling, a narrow gap in r²SCAN+rVV10 of a compound of Sb, Te, Hg or Tl can be too wide as well as too narrow."], "caution": "Some of these results are doubtful; see the notes after them.", "values": {"net_doping_per_cm3": [1e+18, 1e+19, 1e+20, 1e+21], "seebeck_coefficient_microvolt_per_K": {"300 K": [362, 177, 56, null], "600 K": [455, 267, 108, null], "900 K": [287, 315, 150, null]}, "seebeck_coefficient_with_scattering_by_density_of_states_microvolt_per_K": {"300 K": [308, 128, 20, null], "600 K": [395, 204, 49, null], "900 K": [369, 252, 80, null]}, "seebeck_coefficient_by_axis_microvolt_per_K": {"best conducting": {"300 K": [362, 177, 56, null], "600 K": [457, 267, 109, null], "900 K": [344, 319, 151, null]}, "second": {"300 K": [364, 180, 59, null], "600 K": [458, 271, 112, null], "900 K": [162, 314, 150, null]}, "third": {"300 K": [356, 172, 50, null], "600 K": [434, 255, 92, null], "900 K": [63, 277, 130, null]}}, "conductivity_over_relaxation_time_1e18_per_ohm_m_s": {"300 K": [0.12, 1.1, 9.0, null], "600 K": [0.1, 1.0, 8.3, null], "900 K": [0.21, 0.88, 7.4, null]}, "conductivity_over_relaxation_time_by_axis_1e18_per_ohm_m_s": {"best conducting": {"300 K": [0.28, 2.7, 21, null], "600 K": [0.24, 2.4, 20, null], "900 K": [0.48, 2.1, 18, null]}, "second": {"300 K": [0.043, 0.42, 3.5, null], "600 K": [0.039, 0.38, 3.3, null], "900 K": [0.091, 0.34, 2.9, null]}, "third": {"300 K": [0.032, 0.3, 2.2, null], "600 K": [0.027, 0.25, 1.9, null], "900 K": [0.071, 0.22, 1.6, null]}}, "undoped_seebeck_coefficient_microvolt_per_K": {"600 K": 281, "900 K": 198}, "undoped_seebeck_coefficient_with_scattering_by_density_of_states_microvolt_per_K": {"600 K": 564, "900 K": 381}, "undoped_seebeck_coefficient_by_axis_microvolt_per_K": {"best conducting": {"600 K": 421, "900 K": 286}, "second": {"600 K": -150, "900 K": -59}, "third": {"600 K": 80, "900 K": 23}}, "undoped_conductivity_over_relaxation_time_1e18_per_ohm_m_s": {"600 K": 0.011, "900 K": 0.18}, "undoped_conductivity_over_relaxation_time_by_axis_1e18_per_ohm_m_s": {"best conducting": {"600 K": 0.024, "900 K": 0.38}, "second": {"600 K": 0.0057, "900 K": 0.084}, "third": {"600 K": 0.0046, "900 K": 0.066}}, "undoped_carriers_of_each_sign_per_cm3": {"600 K": 8.4e+16, "900 K": 1.5e+18}, "fermi_level_below_the_valence_band_top_eV": {"300 K": [-0.04, 0.03, 0.18, null], "600 K": [-0.15, -0.02, 0.16, null], "900 K": [-0.22, -0.09, 0.13, null]}, "conductivity_mass_in_electron_masses": {"300 K": [0.24, 0.25, 0.31, null], "600 K": [0.28, 0.28, 0.34, null], "900 K": [0.32, 0.33, 0.38, null]}, "seebeck_mass_in_electron_masses": {"300 K": [0.36, 0.36, 0.41, null], "600 K": [0.38, 0.39, 0.43, null], "900 K": [0.41, 0.41, 0.44, null]}, "highest_power_factor_over_relaxation_time_1e10_W_per_m_K2_s": {"300 K": 3.7, "600 K": 10, "900 K": 17}, "doping_at_that_power_factor_per_cm3": {"300 K": 2e+19, "600 K": 6e+19, "900 K": 1e+20}, "seebeck_coefficient_at_that_power_factor_microvolt_per_K": {"300 K": 136, "600 K": 136, "900 K": 152}, "gap_of_these_bands_eV": 0.67}, "structure": {"cell": {"a": 7.528, "b": 4.423, "c": 9.309, "beta": 106.76}, "sites": [["Sr", "2e", 0.1894, 0.25, 0.3951], ["Sr", "2e", 0.2263, 0.25, 0.9698], ["Zn", "2e", 0.5143, 0.25, 0.7379], ["Sb", "2e", 0.6901, 0.25, 0.3018], ["P", "2e", 0.8259, 0.25, 0.8234]], "relaxed_in": "r²SCAN+rVV10", "starting_structure": "a calculated one from the Alexandria database"}, "ground_state": {"method": "r²SCAN+rVV10", "program": "dft", "energy_above_hull_meV_per_atom": 9, "magnetic_order": "none"}, "notes_on_the_results": {"notes": ["The undoped crystal's own electrons and holes change the coefficient by 10 μV/K or more up to 10¹⁸ per cm³ at 900 K, and the second set's often at heavier doping and lower temperature too. Those values hang on the gap, and on giving electrons and holes the same relaxation time. r²SCAN usually makes a gap too narrow. HSE06 gives these bands a gap of 0.97 eV.", "The bands have a gap of 0.67 eV, against a gap of 0.70 eV without spin–orbit coupling.", "Within 0.3 eV of their top, the valence bands have maxima at Γ (one valley).", "The sums count the calculated bands' states within 1.2 eV of the band edges, with BoltzTraP2's limit on the Fermi function's argument (fd._FD_XMAX) set to 60. For the second set, our script finds the mean squared velocity at each energy in bins of 0.005 meV, on up to eight randomly shifted k-meshes.", "BoltzTraP2 interpolated the bands from 2,096 k-points that symmetry leaves distinct, and misses further points near the edges by about 1 meV. The crystal's lattice planes lie up to 8.9 Å apart, so each k-point near a band edge was put on a line of 16 across the zone, at right angles to those planes. As a check, the sums were repeated with lines of half as many, and with a Fourier series that is smoother from one line to the next, each time with other random shifts. That changes the given tables of Seebeck coefficients and conductivities by 5% or less, with a coefficient's size taken as at least 86 μV/K and at most 500.", "The undoped values hang on the gap, and the coefficient above all on the assumption that electrons and holes have the same relaxation time. At 600 K they hold only for a perfect crystal, since a real one's defects can outnumber so few carriers. At 300 K so few carriers cross the gap that they aren't given.", "A null Seebeck coefficient at one doping is where the Fermi level would lie over 0.5 eV beyond the gap, which wasn't calculated."]}, "run_times": {"this_property": ["r²SCAN single point, 2 runs (10 atoms): 16 s (36 k-points) and 20 s (140 k-points) on 4 vCPUs (AMD EPYC).", "r²SCAN single point with band energies (10 atoms, 72 k-points, bands at 134 k-points): 14 s on 16 vCPUs (AMD EPYC).", "r²SCAN single point with band energies, 2 runs (10 atoms, 72 k-points): 12 s (bands at 16 k-points) and 14 s (bands at 15 k-points) on 4 vCPUs (AMD EPYC).", "r²SCAN+SOC single point with band energies, 4 runs (10 atoms, 72 k-points): from 10 s (bands at 19 k-points) to 72 s (bands at 159 k-points) on 16 vCPUs, summing to 2.8 min.", "r²SCAN+SOC single point with band energies, 8 runs (10 atoms, 72 k-points): from 76 s (bands at 223 k-points) to 22 min (bands at 222 k-points) on 16 vCPUs (Intel Xeon), summing to 40 min.", "BoltzTraP2, band interpolation and Boltzmann transport (10 atoms, 8 bands, 2,096 irreducible k-points): 94 s on 16 vCPUs (AMD EPYC).", "BoltzTraP2, band interpolation and Boltzmann transport, 2 runs (10 atoms, 8 bands): 65 s (2,096 irreducible k-points) and 67 s (1,116 irreducible k-points) on 4 vCPUs (AMD EPYC).", "BoltzTraP2, band interpolation and search for valleys (10 atoms, 8 bands, 324 irreducible k-points): 12 s on 4 vCPUs (Intel Xeon).", "Together these used 12 vCPU-hours."]}}